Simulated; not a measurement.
{"formula": "BeCdSn2As4", "space_group": "I-4", "property": "point defect", "of": {"defect": "In on Cd's site"}, "method": {"name": "r²SCAN+rVV10 supercell at one k-point, searched from several starting structures in PBEsol, corrected for its size, and set against HSE06's band edges", "program": "VASP 6.6.1, with our DFT code for the band edges and the permittivity, and pydefect 0.10.1 for the correction"}, "notes": ["Only the nearest neighbours are listed, so longer bonds may be left out.", "The remaining notes are on the crystal's structure and ground state.", "With spin–orbit coupling a gap in r²SCAN+rVV10 is usually too narrow, so it needn't be nearer the real one than the gap without."], "caution": "Some of these results are doubtful; see the notes after them.", "structure": {"cell": {"a": 5.817, "c": 11.733}, "sites": [["Be", "2a", 0, 0, 0], ["Cd", "2c", 0, 0.5, 0.25], ["Sn", "2b", 0, 0, 0.5], ["Sn", "2d", 0, 0.5, 0.75], ["As", "8g", 0.2238, 0.2248, 0.8854]], "relaxed_in": "r²SCAN+rVV10", "starting_structure": "a calculated one from the Open Quantum Materials Database"}, "values": {"host_band_gap_eV": 0.83, "stable_charges": [1, 0], "further_charges_may_be_stable": true, "transition_levels": [{"charges": "+1/0", "above_valence_band_eV": 0.83, "below_conduction_band_eV": 0.01, "kind": "shallow donor"}], "formation_energy_with_fermi_level_at_valence_band_top_eV": {"+1": -0.42, "0": 0.41}, "formation_energy_with_fermi_level_in_mid_gap_eV": 0.0, "growth_for_these_energies": {"favours_the_defect": "most", "chemical_potentials_from_elements_at_0_K_eV": {"In": -0.54, "Cd": -0.36}, "in_equilibrium_with": ["the phases into which the crystal would decompose, in its place", "solid CdSnAs₂ from the Materials Project", "solid InAs from the Materials Project", "solid SnAs from the Materials Project"]}}, "ground_state": {"method": "r²SCAN+rVV10", "program": "our DFT code", "energy_above_hull_meV_per_atom": 22, "magnetic_order": "none"}, "notes_on_the_results": {"notes": ["Charges from +1 to −1 were calculated, in a supercell of 48 atoms whose images lie 10.9 Å apart. There, at one mean-value k-point, away from Γ, VASP relaxed ten defect structures with PBEsol, and then, with r²SCAN+rVV10, the best at each charge that the defect held. A relaxation stops, often at its first step in the second functional, once it is predicted to gain under 4 meV more in the first or 8 meV in the second, and that gain is counted. One that runs out of steps may have up to 50 meV left. The size correction (after Kumagai and Oba) uses a static permittivity of 13.9 to 14.1 by axis, from our DFT code's perturbation theory with r²SCAN. That functional gives this crystal a direct gap of only 0.51 eV, so the permittivity is a rough one, from a coarse k-mesh that avoids the points of high symmetry.", "Aligned by the mean electrostatic potential, HSE06's valence-band top lies 0.17 eV below r²SCAN+rVV10's, and its conduction-band bottom 0.19 eV above r²SCAN+rVV10's, whose gap is 0.48 eV with the supercell's settings. These values leave out spin–orbit coupling, which narrows the ground state's gap by 0.10 eV. Unless it is said below, a deep level stays put while those edges move, so its depth changes by that edge's shift.", "The level (+1/0) is shallow: no deeper state of its electron was found by a search that began in PBEsol, and a hydrogen-like model with a calculated band mass of 0.084 free-electron masses binds it by under 0.01 eV.", "At a charge of +1, it has 4 As at 2.61 Å, where Cd had 4 As at 2.61 Å.", "These energies put the crystal 22 meV per atom above its competing phases of other formulas, which is within the functional's error, so it is taken as level with them, which narrows the chemical potentials' range or fixes them.", "At a charge of −1 the extra electrons spread widely from each of the search's usual starting structures that settled in PBEsol, whose conduction band lies too low. So three distorted starting structures were relaxed again at a k-point where that band lies 0.19 eV higher. None gave a settled structure with those electrons localised in the gap. A DX centre isn't ruled out.", "With the Fermi level at the valence-band top, the formation energy is 2.22 eV at a charge of −1. By these runs that charge is never stable, and in a larger cell the defect may not keep it.", "With the Fermi level less than 0.42 eV above the valence-band top its energy is below zero, so it would form until it had pushed the Fermi level back.", "The remaining notes are on the crystal's structure and ground state.", "In r²SCAN+rVV10, a gap as narrow as this crystal's is often half the real one, or less."], "on_the_method": {"known_error": "Twenty donors' levels were 0.15 eV from measured ones on average, but the seven deeper than 0.1 eV were 0.4 off and the worst 1.4; formation energies were 0.5 eV off for Schottky and Frenkel pairs, nearly all in halides, and a like calculation of neutral oxygen vacancies was 0.8 eV off."}}, "run_times": {"this_property": ["Our DFT code, r²SCAN single point, 2 runs (8 atoms): 9 s (4×4×4 k-mesh) and 15 s (200 k-points) on 4 vCPUs (AMD EPYC).", "Our DFT code, r²SCAN single point with band energies, 2 runs (8 atoms, 128 k-points): 10 s (bands at 3 k-points) and 24 s (bands at 97 k-points) on 4 vCPUs (AMD EPYC).", "Our DFT code, HSE06 single point with band energies (8 atoms, 75 k-points, bands at 1 k-point): 44 s on 16 vCPUs (AMD EPYC).", "Our DFT code, r²SCAN single point with band energies (8 atoms, 5×5×5 k-mesh, bands at 4 k-points): 15 s on 4 vCPUs (AMD EPYC).", "Our DFT code, r²SCAN DFPT permittivity and Born charges with their ground state (8 atoms, 4×4×4 k-mesh): 3.2 min on 16 vCPUs (AMD EPYC).", "Our DFT code, r²SCAN DFPT Γ-point phonons with their ground state (8 atoms, 4×4×4 k-mesh): 11 min on 16 vCPUs (AMD EPYC).", "pydefect, finite-size charge corrections, 12 runs: 2 to 4 s each on 4 vCPUs (AMD EPYC), summing to 28 s.", "Its runs, timed or not, include those on the perfect crystal, and any on an element, but not those behind its hull of competing phases."]}}